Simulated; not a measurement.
{"formula": "Nb3V3Rh2", "space_group": "Pmm2", "property": "relaxed structure and formation energy", "method": {"name": "r²SCAN", "program": "dft", "known_error": "On alloys and other crystals with few anions or none in our tests, it missed measured formation enthalpies by 0.05 eV per atom and volumes by 1.5% on average. Its competing phases and elements may have used any of our builds. Put on one zero, their energies agreed within 0.13 meV per atom in nine of ten, but about one magnetic run in fifty ended in another state."}, "notes": ["A learned potential took the relaxation's first steps, and DFT finished it. No distortion of lower symmetry was looked for, except any that an order of spins or orbitals brings, so the crystal may be unstable against one.", "The hull is built from a list of measured and predicted phases of these elements, in the same method. Most of those were relaxed by a learned potential and then loosely by DFT, which in a few left the potential's cell as it was.", "In our tests the cohesive energies of 22 transition metals missed by 0.4 eV per atom on average, and a compound carries its elements' errors in proportion.", "The states at the Fermi level are averaged over about 0.1 eV.", "A label such as Nb1 counts that element's sites, in the structure's order.", "The formation energy is relative to bcc Nb, bcc V and fcc Rh.", "Our list of phases has no other structure of this formula, so none was compared."], "structure": {"cell": {"a": 4.939, "b": 5.013, "c": 4.945}, "sites": [["Nb", "1a", 0, 0, 0], ["Nb", "2h", 0.5, 0.2516, 0.2631], ["V", "1a", 0, 0, 0.5061], ["V", "2f", 0.248, 0.5, 0.7556], ["Rh", "1b", 0, 0.5, 0.2616], ["Rh", "1c", 0.5, 0, 0.7562]], "relaxed_in": "r²SCAN", "before_relaxation": {"source": "a calculated one from the Open Quantum Materials Database", "space_group": "Pmm2", "cell": {"a": 4.94, "b": 5.055, "c": 4.957}, "sites": [["Nb", "1a", 0, 0, 0], ["Nb", "2h", 0.5, 0.2514, 0.2587], ["V", "1a", 0, 0, 0.5059], ["V", "2f", 0.2484, 0.5, 0.7525], ["Rh", "1b", 0, 0.5, 0.2588], ["Rh", "1c", 0.5, 0, 0.7518]]}}, "values": {"formation_energy_eV_per_atom": -0.271, "energy_above_hull_meV_per_atom": 69, "cohesive_energy_eV_per_atom": 5.8, "band_gap_eV": 0.0, "states_at_fermi_level_per_eV_per_atom": 0.6, "unenhanced_sommerfeld_coefficient_mJ_per_K2_per_mol_of_atoms": 1.43, "density_g_per_cm3": 8.65, "volume_Å3_per_atom": 15.3, "magnetic_order": "none", "dimensions_of_bonding": 3, "is_polar": true, "nearest_neighbours_Å": {"Nb–V": 2.44, "V–V": 2.45, "Nb–Nb": 2.49, "V–Rh": 2.73, "Nb–Rh": 2.75}, "neighbours": {"Nb1": "6 V (1 at 2.44, 1 at 2.50 and 4 at 3.04 Å), 4 Rh (2 at 2.75 and 2 at 2.82 Å) and 4 Nb at 3.06 Å", "Nb2": "4 Nb (1 at 2.49, 1 at 2.52 and 2 at 3.06 Å), 4 Rh (1 at 2.75, 2 at 2.77 and 1 at 2.81 Å) and 6 V (2 at 3.00, 2 at 3.02 and 2 at 3.07 Å)", "V1": "6 Nb (1 at 2.44, 1 at 2.50 and 4 at 3.02 Å), 4 Rh (2 at 2.76 and 2 at 2.78 Å) and 4 V at 3.05 Å", "V2": "4 V (1 at 2.45, 1 at 2.49 and 2 at 3.05 Å), 4 Rh (1 at 2.73, 1 at 2.79 and 2 at 2.80 Å) and 6 Nb (2 at 3.00, 2 at 3.04 and 2 at 3.07 Å)", "Rh1": "6 V (2 at 2.73, 2 at 2.78 and 2 at 2.79 Å) and 6 Nb (4 at 2.77 and 2 at 2.82 Å) [icosahedron]", "Rh2": "6 Nb (4 at 2.75 and 2 at 2.81 Å) and 6 V (2 at 2.76 and 4 at 2.80 Å) [icosahedron]"}, "lowest_mixture_of_other_formulas": [{"formula": "Nb3Rh", "space_group": "Pm-3n", "share_of_atoms": 0.5, "formation_energy_eV_per_atom": -0.315, "structure_is_from": "the Materials Project"}, {"formula": "V3Rh", "space_group": "Pm-3n", "share_of_atoms": 0.5, "formation_energy_eV_per_atom": -0.365, "structure_is_from": "the Materials Project"}], "energy_above_that_mixture_meV_per_atom": 69}, "notes_on_the_results": {"notes": ["No lower state came from starting with parallel or opposed spins."]}, "run_times": {"relaxation_and_ground_state": ["The learned potential PET-OMat, first guess at the structure, which DFT may not use (8 atoms): 8 s on 4 vCPUs (AMD EPYC).", "r²SCAN single point, 9 runs (8 atoms): from 10 s (360 k-points, light settings) to 35 s (360 k-points, spin-polarised, light settings) on 4 vCPUs (Intel Xeon), summing to 3.2 min.", "r²SCAN single point, 5 runs (16 atoms, spin-polarised, light settings): from 15 s to 28 s (both of those: 180 k-points) on 16 vCPUs, summing to 1.9 min.", "r²SCAN relaxation, 2 runs (8 atoms, 4 steps): 14 s (336 k-points) and 19 s (686 k-points) on 16 vCPUs (Intel Xeon).", "r²SCAN single point with band energies (8 atoms, 360 k-points, bands at 318 k-points): 17 s on 16 vCPUs (Intel Xeon).", "Together these used 57 vCPU-minutes."]}}